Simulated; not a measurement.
{"formula": "AsP", "space_group": "P-3m1", "property": "relaxed structure and formation energy", "method": {"name": "r²SCAN+rVV10", "program": "dft", "known_error": "On layered crystals in our tests, it missed measured formation enthalpies by 0.08 eV per atom and volumes by 1.9% on average. Its competing phases and elements may have used any of our builds. Put on one zero, their energies agreed within 0.13 meV per atom in nine of ten, but about one magnetic run in fifty ended in another state."}, "notes": ["The hull is built from a list of measured and predicted phases of these elements, in the same method. Most of those were relaxed by a learned potential and then loosely by DFT, which in a few left the potential's cell as it was.", "The formation energy is relative to grey As and black P (measured enthalpies usually start from red P or else from white P, which lies higher)."], "caution": "Some of these results are doubtful; see the notes after them.", "values": {"formation_energy_eV_per_atom": 0.07, "energy_above_hull_meV_per_atom": 70, "cohesive_energy_eV_per_atom": 3.23, "band_gap_eV": 0.0, "states_at_fermi_level_per_eV_per_atom": 0.06, "unenhanced_sommerfeld_coefficient_mJ_per_K2_per_mol_of_atoms": 0.14, "density_g_per_cm3": 3.73, "volume_Å3_per_atom": 23.54, "magnetic_order": "none", "dimensions_of_bonding": 2, "is_polar": false, "nearest_neighbours_Å": {"As–P": 2.37}, "neighbours": {"As": "3 P at 2.37 Å", "P": "3 As at 2.37 Å"}, "lowest_mixture_of_other_formulas": [{"formula": "As", "share_of_atoms": 0.5}, {"formula": "P", "share_of_atoms": 0.5}], "energy_above_that_mixture_meV_per_atom": 70}, "measured": ["Measured on AsP (alloy, Cmce): band gap 0.23 eV (FTIR absorption).", "Measured on P0.5As0.5 (alloy, Cmce): band gap 0.26 eV (absorption edge from polarised infrared reflection)."], "structure": {"cell": {"a": 3.436, "c": 9.209}, "sites": [["As", "2d", "1/3", "2/3", 0.1839], ["P", "2d", "1/3", "2/3", 0.675]], "relaxed_in": "r²SCAN+rVV10", "before_relaxation": {"source": "a calculated one from the Alexandria database", "space_group": "P-3m1", "cell": {"a": 3.459, "c": 11.151}, "sites": [["As", "2d", "1/3", "2/3", 0.1953], ["P", "2d", "1/3", "2/3", 0.6863]]}}, "notes_on_the_results": {"notes": ["DFT reaches this structure both by itself and after a learned potential has taken the relaxation's first steps. No distortion of lower symmetry was looked for, except any that an order of spins or orbitals brings, so the crystal may be unstable against one.", "The states at the Fermi level are averaged over about 0.1 eV. Its bands overlap so little that this average may be what gives it most of them, so they and the Sommerfeld coefficient are only rough.", "The crystal's relaxation moved far from the starting structure.", "Through its 3 P, As shares corners with 6 As (As–P–As 93°).", "The strongest bonds, judged by their lengths, form layers, and the shortest contact between those is P–P at 3.78 Å.", "Another structure of this formula, one from the Materials Project in space group C2/m, lies 45 meV per atom below the crystal. That structure has a formation energy of 0.025 eV per atom and 21.6 Å³ per atom, and is listed with 4 atoms in its primitive cell. On its own mesh of k-points, that structure's gap is 0.1 eV in r²SCAN+rVV10 (a full calculation, which looks between those k-points, may find it up to 1 eV narrower, or closed).", "No moments survive from a start with parallel spins.", "It has no gap, as the valence and conduction bands overlap, by at least 0.11 eV.", "Its bands, in r²SCAN+rVV10, touch or overlap only slightly, and that functional can close a real gap."]}, "run_times": {"relaxation_and_ground_state": ["The learned potential PET-MAD, first guess at the structure, which DFT may not use (4 atoms): 10 s on 4 vCPUs (Intel Xeon).", "r²SCAN+rVV10 single point, 4 runs (4 atoms): from 7 s (400 k-points, light settings) to 10 s (400 k-points, spin-polarised, light settings) on 4 vCPUs (Intel Xeon), summing to 35 s.", "r²SCAN+rVV10 relaxation, 4 runs (4 atoms): from 8 s (192 k-points, 6 steps) to 26 s (225 k-points, 14 steps) on 4 vCPUs (Intel Xeon), summing to 74 s.", "r²SCAN+rVV10 relaxation (4 atoms, 2,888 k-points, 7 steps): 24 s on 16 vCPUs (Intel Xeon).", "r²SCAN+rVV10 single point with band energies, 2 runs (4 atoms, 576 k-points): 6 s (bands at 14 k-points) and 11 s (bands at 267 k-points) on 4 vCPUs (Intel Xeon).", "r²SCAN+rVV10 single point with band energies (4 atoms, 576 k-points, bands at 847 k-points): 8 s on 16 vCPUs (Intel Xeon).", "Together these used 18 vCPU-minutes."]}}